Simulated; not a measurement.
{"formula": "La3CoSiS7", "space_group": "P6_3", "property": "electric field gradients and quadrupole couplings", "method": {"name": "r²SCAN", "program": "dft", "known_error": "In our tests on 74 crystals, none a known magnet or with a U, 83 quadrupole couplings lay typically 10% from the measured ones, but small ones can be far off, and in four salts with nearly degenerate d orbitals Fe's Mössbauer splittings were mostly 1.6 to 3 times too large."}, "notes": ["The gradients are for atoms at rest. Vzz is the tensor's principal value of largest size. A coupling is the size of eQVzz/h, for the isotope's tabulated quadrupole moment Q (Stone, IAEA, INDC(NDS)-0833, 2021). A site's number counts its element's sites in the structure's order.", "The gradients are those of the magnetic state, whose order, uneven filling of the orbitals or slight distortion can give a site a gradient or an asymmetry that the structure's symmetry forbids. Where it makes a site's atoms differ, the largest is given. An NQR line leaves out the hyperfine field of that order, which would split it.", "The remaining notes are on the crystal's structure and ground state.", "r²SCAN can choose the wrong magnetic order, or give one to a crystal that really has none."], "caution": "Some of these results are doubtful; see the notes after them.", "structure": {"cell": {"a": 10.337, "c": 5.759}, "sites": [["La", "6c", 0.1236, 0.3555, 0], ["Co", "2a", 0, 0, 0.2572], ["Si", "2b", "1/3", "2/3", 0.584], ["S", "2b", "1/3", "2/3", 0.2205], ["S", "6c", 0.0816, 0.2361, 0.4836], ["S", "6c", 0.1152, 0.5898, 0.7216]], "relaxed_in": "r²SCAN", "starting_structure": "a calculated one from the Materials Project"}, "values": {"sites": {"La": {"Vzz_1e21_V_per_m2": -9.44, "asymmetry": 0.91, "isotope": "139La", "quadrupole_coupling_size_MHz": 47.0, "highest_NQR_line_MHz": 9.18}, "Co": {"Vzz_1e21_V_per_m2": -1.05, "asymmetry": 0.0, "Vzz_axis": "along c", "isotope": "59Co", "quadrupole_coupling_size_MHz": 10.7, "highest_NQR_line_MHz": 2.29}, "Si": {"Vzz_1e21_V_per_m2": -0.96, "asymmetry": 0.0}, "S1": {"Vzz_1e21_V_per_m2": 9.24, "asymmetry": 0.0, "isotope": "33S", "quadrupole_coupling_size_MHz": 15.5, "highest_NQR_line_MHz": 7.76}, "S2": {"Vzz_1e21_V_per_m2": -3.21, "asymmetry": 0.42, "isotope": "33S", "quadrupole_coupling_size_MHz": 5.39, "highest_NQR_line_MHz": 2.77}, "S3": {"Vzz_1e21_V_per_m2": 9.96, "asymmetry": 0.13, "isotope": "33S", "quadrupole_coupling_size_MHz": 16.7, "highest_NQR_line_MHz": 8.38}}}, "ground_state": {"method": "r²SCAN", "program": "dft", "energy_above_hull_meV_per_atom": 9, "magnetic_order": "antiferromagnetic"}, "notes_on_the_results": {"notes": ["By Löwdin's projections, Co's d orbitals hold 7.81 electrons, and dxy + dx²−y² − (dxz + dyz)/2 − dz² is −0.01, with z along the axis of Vzz. These counts move charge from anions to cations, so they compare only between sites with like neighbours, and to about 0.03 electron. A positive imbalance makes Vzz more positive, but uneven p orbitals, which aren't counted, often outweigh it.", "Where the asymmetry is near 1, Vzz's sign and axis say little.", "The remaining notes are on the crystal's structure and ground state.", "Without a U, the gap in r²SCAN of a compound with moments on an open d shell can be several times too narrow."]}, "run_times": {"this_property": ["r²SCAN single point with electric field gradients (24 atoms, 112 k-points, spin-polarised): 56 s on 16 vCPUs (AMD EPYC).", "r²SCAN single point (24 atoms, 112 k-points, spin-polarised): 74 s on 16 vCPUs (AMD EPYC).", "Together these used 35 vCPU-minutes."]}}